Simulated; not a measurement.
{"formula": "MgScCrS4", "space_group": "Imma", "property": "lattice thermal conductivity", "of": {"temperature_K": 600}, "method": {"name": "the phonons' Boltzmann equation with three-phonon, four-phonon and isotope scattering but none by spins, and wave-like tunnelling between branches, on forces from r²SCAN", "program": "The DFT code, phono3py 4.13 and FourPhonon 1.3, with our own scripts for the force constants", "known_error": "In our test of r²SCAN near 300 K on 44 crystals that are bonded in three dimensions, it lay typically 13% above single crystals' measured values and 50% above polycrystals', and one in ten was off by a factor of 2. None of those was a metal or a magnet, or held hydrogen."}, "notes": ["The crystal is taken as perfectly ordered, and any mixing of its elements on one kind of site, as in a solid solution, would usually lower the conductivity, and greatly if their masses differ widely.", "The conductivity is a mean over directions, for the perfect lattice as it is at 0 K, whether or not that survives to this temperature.", "The force constants were fitted to the forces in 50 randomly displaced supercells, with Born charges found by perturbation theory with PBEsol+U, on the crystal as relaxed in that, with a U of 2.8 eV on Cr.", "The forces are those of the antiferromagnetic state that was calculated, at 0 K. Heat that the spins carry is left out, and so is their scattering of phonons. That scattering would lower the lattice's part, above all where the spins are disordered. In our test at 300 K, MnF₂, MnO and MnTe, and NiO and Fe₂O₃ with a U, came out at 0.7 to 1.4 times their measured conductivities, but Cr₂O₃ at 3.4 times.", "The strongest bonds set the cubic forces' share, which says little of a loosely held atom.", "The carriers' medians are weighted by the heat that each mode carries, and that of the free path needn't be the product of the other two. These medians follow whichever modes still carry the heat, so more scattering can raise them.", "Branches are counted from the lowest at each wavevector.", "The phonons' mesh has 630 wavevectors, and a listed mode's share of the heat is that of all its equivalent wavevectors together. The modes nearest Γ also stand for the longer waves that the mesh misses, so their shares, and those of the lowest frequencies, depend on the mesh.", "Tunnelling between branches is in the conductivity, and is left out of the shares of the heat and of the medians.", "An element's sites are numbered in the order in which the structure lists them.", "The heat capacity and the diffusivity too are the vibrations' alone.", "Wavevectors q are in the reciprocal axes of the conventional cell.", "The remaining notes are on the crystal's structure and ground state.", "r²SCAN can choose the wrong magnetic order, or give one to a crystal that really has none."], "caution": "The crystal's structure or ground state is in some doubt; see the notes after the results.", "structure": {"cell": {"a": 7.35, "b": 7.394, "c": 10.421}, "sites": [["Mg", "4e", 0, 0.25, 0.6237], ["Sc", "4a", 0, 0, 0], ["Cr", "4c", 0.25, 0.25, 0.25], ["S", "8h", 0, 0.0287, 0.247], ["S", "8i", 0.2386, 0.25, 0.0162]], "relaxed_in": "r²SCAN", "starting_structure": "a calculated one from the Materials Project"}, "values": {"conductivity_W_per_m_K": 6.1, "conductivity_by_axis_W_per_m_K": {"a": 6.4, "b": 6.0, "c": 6.0}, "isotopically_pure_conductivity_W_per_m_K": 6.2, "conductivity_in_100_nm_grains_W_per_m_K": 3.7, "conductivity_by_axis_within_one_100_nm_grain_W_per_m_K": {"a": 3.9, "b": 3.8, "c": 3.4}, "frequency_below_which_heat_is_carried_in_100_nm_grains_cm-1": {"50%": 71, "90%": 197}, "percent_of_heat_by_the_lowest_three_branches_in_100_nm_grains": 70, "lattice_thermal_diffusivity_mm2_per_s": 3.1, "isochoric_heat_capacity_MJ_per_m3_K": 1.98, "heat_carriers": {"median_free_path_nm": 59, "median_speed_km_per_s": 3.3, "median_lifetime_ps": 16, "percent_of_heat_capacity_that_carries_half_the_heat": 0.6}, "frequency_below_which_heat_is_carried_cm-1": {"50%": 54, "90%": 150}, "percent_of_heat_by_frequency_cm-1": {"0 to 25": 14, "25 to 50": 32, "50 to 75": 25, "75 to 100": 11, "100 to 125": 4, "125 to 150": 4, "150 to 175": 3, "175 to 200": 2, "200 to 225": 1, "over 225": 4}, "percent_of_heat_by_branch": {"1": 23, "2": 38, "3": 21, "4": 1, "5": 2, "6": 2, "7 to 42": 13}, "modes_that_carry_the_most_heat": [{"branch": 2, "at": "q = (0, 0, 1/5)", "equivalent_wavevectors": 2, "frequency_cm-1": 24, "speed_km_per_s": 3.6, "lifetime_ps": 140, "percent_of_heat": 3.1}, {"branch": 2, "at": "q = (1/9, 0, 0)", "equivalent_wavevectors": 2, "frequency_cm-1": 19, "speed_km_per_s": 3.8, "lifetime_ps": 180, "percent_of_heat": 2.9}, {"branch": 2, "at": "q = (0, 1/7, 0)", "equivalent_wavevectors": 2, "frequency_cm-1": 23, "speed_km_per_s": 3.6, "lifetime_ps": 130, "percent_of_heat": 2.8}, {"branch": 2, "at": "q = (1/9, 1/7, 1/5)", "equivalent_wavevectors": 8, "frequency_cm-1": 39, "speed_km_per_s": 3.7, "lifetime_ps": 44, "percent_of_heat": 2.8}, {"branch": 1, "at": "q = (0, 0, 1/5)", "equivalent_wavevectors": 2, "frequency_cm-1": 23, "speed_km_per_s": 3.5, "lifetime_ps": 140, "percent_of_heat": 2.7}, {"branch": 1, "at": "q = (1/9, 1/7, 0)", "equivalent_wavevectors": 4, "frequency_cm-1": 30, "speed_km_per_s": 3.5, "lifetime_ps": 84, "percent_of_heat": 2.7}, {"branch": 3, "at": "q = (1/9, 0, 1/5)", "equivalent_wavevectors": 4, "frequency_cm-1": 53, "speed_km_per_s": 6.4, "lifetime_ps": 22, "percent_of_heat": 2.4}, {"branch": 3, "at": "q = (1/9, 1/7, 1/5)", "equivalent_wavevectors": 8, "frequency_cm-1": 66, "speed_km_per_s": 5.9, "lifetime_ps": 13, "percent_of_heat": 2.2}], "heat_capacity_weighted_anharmonic_linewidth_percent_of_frequency": 2.0, "cubic_forces_at_classical_thermal_displacements_percent_of_harmonic": 25, "four_phonon_percent_of_heat_carrying_phonons_scattering": 12, "tunnelling_percent_of_conductivity": 6}, "ground_state": {"method": "r²SCAN", "program": "dft", "energy_above_hull_meV_per_atom": 27, "magnetic_order": "antiferromagnetic"}, "notes_on_the_results": {"notes": ["The conductivity would be 13% higher without four-phonon scattering, and unchanged in the relaxation-time approximation.", "Our own correction for the longest sound waves, which phono3py's mesh samples poorly, gives 14% of the conductivity.", "The grains' walls are taken to scatter every phonon. The conductivity in grains includes 0.38 W/(m K) of tunnelling, which was calculated again with the walls' scattering added to the modes' widths. The values by axis within one grain include tunnelling.", "Tunnelling isn't calculated again for the mean values without four-phonon scattering and with one isotope of each element, but is held at 0.37 W/(m K).", "By the fitted force constants, the lowest optical mode at Γ is 105 cm⁻¹, with 51% of its kinetic energy on Sc and 40% on S (32% on S2); and the lowest mode of the waves that double the cell, at q = (1/2, 0, 1/2), is 61 cm⁻¹, moving the atoms mostly along b, with 52% of its kinetic energy on S (41% on S2 and 11% on S1) and 36% on Sc. A mode can be low because its atoms are heavy, so these shares needn't show which atom is held most loosely.", "A separate calculation of its harmonic spectrum, by frozen waves, found no imaginary mode at its own wavevectors.", "The remaining notes are on the crystal's structure and ground state.", "Without a U, the gap in r²SCAN of a compound with moments on an open d shell can be several times too narrow."]}, "run_times": {"this_property": ["Drawing of randomly displaced supercells: 2 s on 4 vCPUs (Intel Xeon).", "r²SCAN single point, 37 runs (spin-polarised): from 26 s (84 atoms, 4 k-points) to 2.8 min (140 atoms, 9 k-points) on 16 vCPUs, summing to 47 min.", "r²SCAN single point, 15 runs (spin-polarised): from 80 s (84 atoms, 6 k-points) to 14 min (112 atoms, 4 k-points) on 4 vCPUs, summing to 46 min.", "r²SCAN single point, 2 runs (spin-polarised): 5 s (140 atoms, 3 k-points) and 5 s (112 atoms, 6 k-points) on one H100 GPU.", "PBEsol+U single point, 2 runs (28 atoms, spin-polarised): 42 s (3×3×3 k-mesh) and 57 s (72 k-points) on 4 vCPUs (Intel Xeon).", "PBEsol+U relaxation (28 atoms, 3×3×3 k-mesh, spin-polarised, 6 steps): 54 s on 4 vCPUs (AMD EPYC).", "PBEsol+U single point with band energies, 3 runs (28 atoms, 72 k-points, spin-polarised): from 18 s (bands at 7 k-points) to 21 s (bands at 43 k-points) on 16 vCPUs (AMD EPYC), summing to 59 s.", "PBEsol+U DFPT permittivity and Born charges with their ground state (28 atoms, 36 k-points, further k-points of its own for the field's response, spin-polarised): 4.5 min on 16 vCPUs (AMD EPYC).", "phono3py and FourPhonon, phonon Boltzmann transport with three-phonon scattering and randomly sampled four-phonon processes, after a fit of force constants to given forces (14 atoms, 630 three-phonon q-points): 7.8 min on 16 vCPUs (AMD EPYC).", "Together these used 19 vCPU-hours and 10 s of an H100."]}}